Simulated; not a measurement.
{"formula": "Rh5In6", "space_group": "Immm", "property": "relaxed structure and formation energy", "method": {"name": "r²SCAN", "program": "dft", "known_error": "On alloys and other crystals with few anions or none in our tests, it missed measured formation enthalpies by 0.05 eV per atom and volumes by 1.5% on average. Its competing phases and elements may have used any of our builds. Put on one zero, their energies agreed within 0.13 meV per atom in nine of ten, but about one magnetic run in fifty ended in another state."}, "notes": ["A learned potential took the relaxation's first steps, and DFT finished it. No distortion of lower symmetry was looked for, except any that an order of spins or orbitals brings, so the crystal may be unstable against one.", "The hull is built from a list of measured and predicted phases of these elements, in the same method. Most of those were relaxed by a learned potential and then loosely by DFT, which in a few left the potential's cell as it was.", "In our tests the cohesive energies of 22 transition metals missed by 0.4 eV per atom on average, and a compound carries its elements' errors in proportion.", "The states at the Fermi level are averaged over about 0.1 eV.", "A label such as Rh1 counts that element's sites, in the structure's order.", "The formation energy is relative to fcc Rh and tetragonal In."], "structure": {"cell": {"a": 4.544, "b": 6.259, "c": 13.631}, "sites": [["Rh", "2a", 0, 0, 0], ["Rh", "4i", 0, 0, 0.3291], ["Rh", "4j", 0.5, 0, 0.1629], ["In", "4h", 0, 0.2389, 0.5], ["In", "8l", 0, 0.2558, 0.1633]], "relaxed_in": "r²SCAN", "before_relaxation": {"source": "a calculated one from the Alexandria database", "space_group": "Immm", "cell": {"a": 4.596, "b": 6.308, "c": 13.765}, "sites": [["Rh", "2a", 0, 0, 0], ["Rh", "4i", 0, 0, 0.3294], ["Rh", "4j", 0.5, 0, 0.1626], ["In", "4h", 0, 0.2387, 0.5], ["In", "8l", 0, 0.2561, 0.1634]]}}, "values": {"formation_energy_eV_per_atom": -0.506, "energy_above_hull_meV_per_atom": 6, "cohesive_energy_eV_per_atom": 4.29, "band_gap_eV": 0.0, "states_at_fermi_level_per_eV_per_atom": 0.39, "unenhanced_sommerfeld_coefficient_mJ_per_K2_per_mol_of_atoms": 0.93, "density_g_per_cm3": 10.31, "volume_Å3_per_atom": 17.62, "magnetic_order": "none", "dimensions_of_bonding": 3, "is_polar": false, "nearest_neighbours_Å": {"Rh–In": 2.74}, "neighbours": {"Rh1": "8 In (4 at 2.74 and 4 at 2.80 Å) and 4 Rh at 3.18 Å [distorted cuboctahedron]", "Rh2": "8 In (4 at 2.74 and 4 at 2.77 Å) and 4 Rh (2 at 3.13 and 2 at 3.21 Å) [distorted anticuboctahedron]", "Rh3": "8 In (2 at 2.76, 4 at 2.78 and 2 at 2.82 Å) and 6 Rh (2 at 3.13, 2 at 3.18 and 2 at 3.21 Å)", "In1": "6 Rh (2 at 2.76, 2 at 2.77 and 2 at 2.80 Å) and 6 In (1 at 2.99, 4 at 3.18 and 1 at 3.27 Å)", "In2": "7 Rh at 2.74 to 2.82 Å and 6 In at 3.06 to 3.28 Å"}, "lowest_mixture_of_other_formulas": [{"formula": "Rh3In4", "space_group": "Cmmm", "share_of_atoms": 0.636, "formation_energy_eV_per_atom": -0.493, "structure_is_by_analogy": true}, {"formula": "RhIn", "space_group": "Pm-3m", "share_of_atoms": 0.364, "formation_energy_eV_per_atom": -0.515, "structure_is_from": "the Materials Project"}], "energy_above_that_mixture_meV_per_atom": -5}, "notes_on_the_results": {"notes": ["The crystal lies 6 meV per atom above another structure of this formula, one from our own calculations in space group P-3m1. That structure has a formation energy of −0.512 eV per atom and 17.6 Å³ per atom, and is listed with 11 atoms in its primitive cell. On its own mesh of k-points, that structure's gap is zero in r²SCAN.", "The relaxed crystal is itself among the listed phases, one from Alexandria.", "No lower state came from starting with parallel spins."]}, "run_times": {"relaxation_and_ground_state": ["The learned potential PET-MAD, first guess at the structure, which DFT may not use (11 atoms): 12 s on 4 vCPUs (AMD EPYC).", "r²SCAN single point, 5 runs (11 atoms): from 9 s (200 k-points, light settings) to 27 s (480 k-points) on 4 vCPUs (AMD EPYC), summing to 85 s.", "r²SCAN relaxation (11 atoms, 192 k-points, 5 steps): 9 s on 16 vCPUs (AMD EPYC).", "r²SCAN single point with band energies (11 atoms, 240 k-points, bands at 220 k-points): 18 s on 16 vCPUs (AMD EPYC).", "Together these used 14 vCPU-minutes."]}}